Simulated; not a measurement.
{"material": "amorphous In₅₃Sn₃₈Ge₉ oxide", "family": "amorphous oxide semiconductors", "design": {"base": "In", "second": "Sn", "second_percent": 38, "third": "Ge", "third_percent": 9, "fourth": null, "fourth_percent": 0}, "nominal_atomic_percent": {"Ge": 3.29, "In": 19.38, "O": 63.44, "Sn": 13.89}, "method": "One cell of this glass, which learned potentials quenched from the melt and DFT then relaxed. One cell's values scatter about the glass's. Springs kept the hot anions from pairing. So fast a quench leaves more disorder than a real glass has, and the composition may really crystallise or unmix. VASP then calculated the cells in r²SCAN+rVV10 at one k-point, without spin. A cell counts as relaxed if no force is over 0.15 eV/Å. A learned potential proposes how the ions follow a strain or a field, and directions in which it slides are pinned. That can leave one cell's modulus a fifth too high. The moduli are Voigt's averages, an upper bound. Neighbours are counted within 1.32 times the cation's usual distance to its three nearest anions, and their means are over the cations. The mean bond length averages each kind of bond's median. The formation energy is from the elements' crystals and molecules, whose runs had their own cutoff and k-meshes, with no correction. The electrons' responses are plain r²SCAN's. ε∞ is from our DFT code, by perturbation theory on a 3×3×3 mesh, with the cells as VASP had relaxed them. The ions' part of κ is VASP's, with Born charges from a finite field at one k-point. The spectrum is VASP's, of independent electrons on a 3×3×3 mesh, with the empty bands raised by HSE06's shift. Tauc's line is fitted where α is 30,000 to 200,000 per cm, and no gap is given where it ends well below the cells' lowest transitions. The index is at 633 nm, from our DFT code's ε∞, with that spectrum's dispersion.", "check_against_measurements": {"summary": "Against measurements on dense films and bulk glasses of oxides and oxynitrides, this method's mean error, and its root-mean-square error in a change, were: density 1% low and 5% (45 cases); Young's modulus 18% low and 21% (29 cases); index 1% high and 3% (34 cases); dielectric constant κ 3% low and 37% (76 cases); Tauc gap 13% low and 23% (31 cases, and 1 with no value). Over amorphous materials of all sorts, they were 1% high and 2% for 50 bond lengths, and 1% high and 13% for 53 coordination numbers. No formation energy or thermal conductivity was compared. Those cases had ε∞ from VASP's finite field at one k-point, so the index and κ with our DFT code's ε∞ haven't been compared with measurements.", "properties": {"density": {"bar": "met", "least_change_taken_as_resolved": "12%"}, "Young's modulus": {"bar": "missed, with an error in a change of 21% (23% among films), against a bar of 11% and 64% for predicting no change", "least_change_taken_as_resolved": "26%"}, "refractive index": {"bar": "missed, with an error in a change of 4.1% among films, against a bar of 3.5% and 19% for predicting no change", "least_change_taken_as_resolved": "7%"}, "dielectric constant κ": {"bar": "missed, with an error in a change of 37% (45% among films), against a bar of 15% and 90% for predicting no change", "least_change_taken_as_resolved": "57%"}, "mean bond length": {"bar": "missed, with an error in a change of 2.7% among films, against a bar of 2% and 22% for predicting no change", "least_change_taken_as_resolved": "4%"}, "mean coordination number": {"bar": "missed, with an error in a change of 13% (15% among films), against a bar of 10% and 69% for predicting no change", "least_change_taken_as_resolved": "17%"}}}, "atoms_in_the_cell": {"Ge": 4, "In": 20, "O": 66, "Sn": 14}, "density_g_per_cm3": 6.311, "youngs_modulus_gpa": 92.71, "mean_coordination": 5.605, "mean_bond_length_angstrom": 2.085, "formation_energy_ev_per_atom": -1.742, "static_dielectric_constant": 12.968, "refractive_index": 2.097, "bulk_modulus_gpa": 101.324, "shear_modulus_gpa": 34.401, "electronic_dielectric_constant": 4.171, "hse06_gap_between_levels_at_gamma_ev": 2.296, "failures": [], "structure_from_the_learned_potential": {"cubic_cell_side_angstrom": 11.188, "positions_angstrom": {"Ge": [[3.932, 0.168, 10.873], [10.835, 5.841, 1.914], [10.14, 8.374, 11.138], [10.965, 10.765, 4.383]], "In": [[9.898, 6.554, 8.218], [0.937, 8.661, 2.26], [4.257, 2.634, 1.875], [5.529, 10.037, 8.215], [11.099, 10.169, 7.432], [4.451, 7.596, 10.906], [4.296, 6.887, 7.325], [1.62, 0.962, 2.052], [3.007, 9.279, 5.316], [3.045, 1.234, 7.694], [2.242, 4.603, 10.162], [10.453, 7.289, 5.276], [0.501, 11.182, 10.278], [7.238, 9.628, 0.022], [8.432, 8.855, 2.911], [5.92, 5.873, 2.073], [9.534, 0.594, 1.706], [4.625, 0.707, 4.753], [9.854, 3.984, 10.933], [6.831, 2.197, 11.185]], "O": [[9.184, 10.972, 3.647], [6.622, 2.61, 9.11], [10.994, 7.287, 9.875], [1.957, 5.922, 8.446], [10.492, 5.769, 3.673], [7.687, 6.873, 2.827], [8.568, 6.299, 5.401], [1.064, 3.406, 6.634], [2.532, 7.408, 6.171], [11.129, 1.343, 0.712], [4.0, 10.833, 6.631], [9.183, 9.781, 0.982], [5.603, 8.507, 6.892], [6.661, 4.622, 3.801], [10.549, 8.798, 3.917], [4.235, 9.787, 0.404], [4.91, 9.807, 4.392], [4.89, 1.463, 0.305], [5.558, 5.655, 8.603], [0.511, 9.277, 0.178], [3.343, 4.213, 0.722], [0.622, 4.656, 0.99], [5.539, 6.353, 5.569], [4.174, 5.134, 3.213], [3.695, 0.497, 2.658], [9.915, 11.023, 9.093], [9.248, 2.36, 7.594], [2.245, 2.881, 2.776], [6.604, 9.597, 1.996], [5.845, 3.295, 6.363], [8.544, 8.05, 10.464], [10.36, 8.292, 7.088], [7.609, 1.285, 1.787], [6.117, 8.516, 9.794], [3.67, 4.843, 6.566], [1.329, 9.668, 8.857], [2.692, 9.088, 3.2], [6.771, 0.993, 4.647], [3.674, 8.15, 8.929], [2.511, 6.702, 10.916], [3.128, 1.94, 5.67], [7.013, 0.141, 10.096], [8.868, 3.219, 3.781], [7.851, 9.047, 5.018], [9.991, 11.176, 5.962], [8.81, 5.32, 9.588], [2.294, 0.643, 0.015], [4.624, 7.551, 1.819], [9.275, 4.967, 1.497], [4.176, 0.124, 9.158], [1.04, 1.047, 8.298], [1.315, 6.62, 2.424], [7.322, 11.106, 7.378], [10.985, 5.745, 6.606], [3.476, 3.094, 8.854], [6.057, 6.142, 0.004], [0.308, 3.771, 9.593], [1.752, 4.718, 4.481], [8.868, 2.204, 10.548], [5.054, 2.628, 3.831], [0.356, 10.631, 2.629], [1.111, 10.244, 5.549], [6.224, 3.544, 1.527], [10.296, 7.499, 1.495], [0.357, 1.378, 4.077], [7.899, 7.171, 7.855]], "Sn": [[4.567, 9.489, 2.45], [1.568, 2.738, 4.765], [4.991, 4.479, 4.994], [5.27, 3.718, 8.175], [11.095, 2.656, 8.015], [1.75, 5.461, 6.44], [8.061, 10.988, 5.488], [7.084, 2.544, 3.282], [8.578, 5.204, 3.671], [2.368, 4.963, 2.359], [1.738, 7.787, 9.394], [8.273, 1.099, 8.825], [7.188, 6.606, 9.643], [7.093, 7.484, 6.037]]}}, "structure_relaxed_by_dft": {"cubic_cell_side_angstrom": 11.176, "positions_angstrom": {"Ge": [[3.937, 0.174, 10.86], [10.817, 5.844, 1.91], [10.126, 8.383, 11.125], [10.958, 10.758, 4.379]], "In": [[9.887, 6.537, 8.214], [0.938, 8.66, 2.268], [4.257, 2.651, 1.871], [5.537, 10.03, 8.21], [11.104, 10.159, 7.422], [4.446, 7.585, 10.894], [4.286, 6.881, 7.318], [1.624, 0.971, 2.037], [3.017, 9.274, 5.321], [3.041, 1.232, 7.681], [2.239, 4.596, 10.144], [10.456, 7.282, 5.279], [0.499, 0.005, 10.27], [7.218, 9.617, 0.023], [8.431, 8.842, 2.91], [5.92, 5.859, 2.069], [9.523, 0.612, 1.698], [4.624, 0.71, 4.744], [9.849, 3.961, 10.938], [6.826, 2.2, 11.17]], "O": [[9.169, 10.962, 3.633], [6.617, 2.6, 9.095], [10.973, 7.28, 9.875], [1.93, 5.914, 8.441], [10.487, 5.773, 3.675], [7.675, 6.865, 2.831], [8.563, 6.294, 5.399], [1.063, 3.396, 6.63], [2.51, 7.396, 6.155], [11.117, 1.371, 0.707], [4.009, 10.833, 6.618], [9.18, 9.79, 0.962], [5.589, 8.5, 6.881], [6.666, 4.606, 3.821], [10.545, 8.8, 3.922], [4.245, 9.777, 0.407], [4.921, 9.795, 4.393], [4.888, 1.481, 0.3], [5.564, 5.645, 8.583], [0.531, 9.272, 0.176], [3.335, 4.215, 0.717], [0.612, 4.638, 0.998], [5.528, 6.343, 5.55], [4.171, 5.115, 3.201], [3.695, 0.492, 2.652], [9.902, 11.005, 9.081], [9.224, 2.349, 7.57], [2.24, 2.878, 2.773], [6.605, 9.589, 2.003], [5.826, 3.27, 6.356], [8.522, 8.031, 10.466], [10.377, 8.274, 7.095], [7.59, 1.288, 1.779], [6.1, 8.503, 9.78], [3.66, 4.838, 6.559], [1.338, 9.665, 8.852], [2.7, 9.065, 3.207], [6.769, 0.999, 4.64], [3.662, 8.133, 8.917], [2.506, 6.694, 10.915], [3.113, 1.937, 5.652], [6.984, 0.128, 10.069], [8.877, 3.203, 3.766], [7.841, 9.033, 5.017], [9.978, 11.153, 5.962], [8.803, 5.298, 9.589], [2.295, 0.645, 0.012], [4.635, 7.541, 1.821], [9.255, 4.961, 1.503], [4.167, 0.118, 9.142], [1.036, 1.049, 8.287], [1.314, 6.622, 2.409], [7.31, 11.096, 7.359], [10.957, 5.71, 6.598], [3.473, 3.091, 8.848], [6.046, 6.124, 0.002], [0.304, 3.762, 9.582], [1.746, 4.721, 4.474], [8.861, 2.18, 10.536], [5.044, 2.624, 3.826], [0.368, 10.631, 2.622], [1.127, 10.247, 5.544], [6.228, 3.559, 1.52], [10.272, 7.504, 1.498], [0.33, 1.388, 4.085], [7.891, 7.16, 7.847]], "Sn": [[4.568, 9.476, 2.454], [1.555, 2.74, 4.756], [4.978, 4.467, 4.988], [5.266, 3.711, 8.17], [11.068, 2.655, 8.003], [1.74, 5.453, 6.435], [8.056, 10.975, 5.472], [7.079, 2.545, 3.279], [8.578, 5.194, 3.674], [2.357, 4.961, 2.357], [1.727, 7.782, 9.397], [8.262, 1.086, 8.811], [7.186, 6.594, 9.637], [7.08, 7.471, 6.033]]}}, "run_times": ["r²SCAN response to a field in our DFT code, 4 runs (96 to 104 atoms): 34 to 38 s each on one H100."]}